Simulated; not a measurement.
{"formula": "La6ZrO12", "space_group": "R-3", "property": "lattice thermal conductivity", "of": {"temperature_K": 300}, "method": {"name": "harmonic phonons by finite displacements in r²SCAN", "program": "Our DFT code for the forces and phonopy 4.13 for the interpolation, with our own scripts for the force constants and sums", "known_error": "In our tests of r²SCAN, 11 of 136 crystals with a measured structure had an imaginary mode, and in 7 crystals whose lowest mode was at 20i to 73i cm⁻¹, VASP's lay within 9 cm⁻¹ of it."}, "notes": ["The electrons are smeared by 0.15 eV, which weakens any anomaly that comes from the Fermi surface.", "The k-points can move a metal's low modes far: in our tests a denser mesh raised one by half in one metal, and made a large imaginary one real in another.", "The spectrum is that of this magnetic state, and weak moments that the real metal lacks could hide an instability.", "The remaining notes are on the crystal's structure and ground state.", "Without a U, r²SCAN can turn an insulating oxide or halide with moments into a metal.", "r²SCAN can give a metal moments that are too large, or that the real one lacks, and can choose the wrong order."], "caution": "Some of these results are doubtful; see the notes after them.", "values": {"conductivity_W_per_m_K": null}, "structure": {"cell": {"a": 10.429, "c": 9.902}, "sites": [["La", "18f", 0.0572, 0.2635, 0.6571], ["Zr", "3a", 0, 0, 0], ["O", "18f", 0.0432, 0.2278, 0.4023], ["O", "18f", 0.0408, 0.1953, 0.8943]], "relaxed_in": "r²SCAN", "starting_structure": "a calculated one from the Alexandria database"}, "ground_state": {"method": "r²SCAN", "program": "our DFT code", "energy_above_hull_meV_per_atom": 92, "magnetic_order": "ferromagnetic"}, "notes_on_the_results": {"notes": ["No conductivity was calculated, since the Boltzmann equation needs every phonon to be real.", "The imaginary modes weren't calculated again with more k-points, although too few can make one where the bands are steep.", "There are imaginary modes at 4 of the 4 wavevectors that were calculated. The lowest calculated mode is 84i cm⁻¹ at Γ. It has 74% of its kinetic energy on La and 26% on O. O moves furthest. So in r²SCAN the crystal would distort at 0 K, but that functional can invent such a mode in a magnetic metal. In our test it gave a stable ferromagnet (hcp Co) a mode of about 250i cm⁻¹ in two codes, where PBEsol has a real one at 266 cm⁻¹.", "The remaining notes are on the crystal's structure and ground state.", "The ground state's Fermi level lies about 0.2 eV below a gap of about 4.4 eV, with 2 holes between them for every 19 atoms."]}, "run_times": {"this_property": ["Our DFT code, r²SCAN single point, 92 runs (spin-polarised): from 12 s (19 atoms, 144 k-points) to 5.5 min (38 atoms, 72 k-points) on 16 vCPUs (AMD EPYC), summing to 2.5 h.", "phonopy, phonon spectrum and thermal properties from given force constants (19 atoms): 2 s on 4 vCPUs (AMD EPYC).", "phonopy, phonon density of states from given force constants (19 atoms): 1 s on 4 vCPUs (AMD EPYC).", "Together these used 40 vCPU-hours."]}}